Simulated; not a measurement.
{"formula": "V2RuRh", "space_group": "Amm2", "property": "relaxed structure and formation energy", "method": {"name": "r²SCAN", "program": "dft", "known_error": "On magnetic metals in our tests, it missed measured formation enthalpies by 0.08 eV per atom and volumes by 2% on average. Its competing phases and elements may have used any of our builds. Put on one zero, their energies agreed within 0.13 meV per atom in nine of ten, but about one magnetic run in fifty ended in another state."}, "notes": ["A learned potential took the relaxation's first steps, and DFT finished it. No distortion of lower symmetry was looked for, except any that an order of spins or orbitals brings, so the crystal may be unstable against one.", "The hull is built from a list of measured and predicted phases of these elements, in the same method. Most of those were relaxed by a learned potential and then loosely by DFT, which in a few left the potential's cell as it was.", "In our tests the cohesive energies of 22 transition metals missed by 0.4 eV per atom on average, and a compound carries its elements' errors in proportion.", "The states at the Fermi level are averaged over about 0.1 eV.", "A label such as V1 counts that element's sites, in the structure's order.", "The formation energy is relative to bcc V, hcp Ru and fcc Rh.", "Our list of phases has no other structure of this formula, so none was compared.", "r²SCAN can give a metal moments that are too large, or that the real one lacks, and can choose the wrong order."], "structure": {"cell": {"a": 4.078, "b": 6.711, "c": 7.872}, "sites": [["V", "2a", 0, 0, 0], ["V", "2a", 0, 0, 0.4404], ["V", "2b", 0.5, 0, 0.1951], ["V", "2b", 0.5, 0, 0.758], ["Ru", "4d", 0, 0.2228, 0.7236], ["Rh", "4e", 0.5, 0.2176, 0.4756]], "relaxed_in": "r²SCAN", "before_relaxation": {"source": "a calculated one from the Open Quantum Materials Database", "space_group": "Amm2", "cell": {"a": 4.062, "b": 6.77, "c": 7.877}, "sites": [["V", "2a", 0, 0, 0], ["V", "2a", 0, 0, 0.4365], ["V", "2b", 0.5, 0, 0.1931], ["V", "2b", 0.5, 0, 0.7569], ["Ru", "4d", 0, 0.2227, 0.7223], ["Rh", "4e", 0.5, 0.2201, 0.4745]]}}, "values": {"formation_energy_eV_per_atom": -0.364, "energy_above_hull_meV_per_atom": 22, "cohesive_energy_eV_per_atom": 5.63, "band_gap_eV": 0.0, "states_at_fermi_level_per_eV_per_atom": 0.61, "unenhanced_sommerfeld_coefficient_mJ_per_K2_per_mol_of_atoms": 1.44, "density_g_per_cm3": 9.43, "volume_Å3_per_atom": 13.46, "magnetic_order": "ferrimagnetic", "kind_of_order_is_decided_in_this_method": true, "net_moment_μB_per_formula_unit": 0.19, "dimensions_of_bonding": 3, "is_polar": true, "nearest_neighbours_Å": {"V–Rh": 2.52, "V–Ru": 2.52, "V–V": 2.55}, "neighbours": {"V1": "4 V (2 at 2.55 and 2 at 2.79 Å), 4 Ru (2 at 2.56 and 2 at 2.64 Å) and 4 Rh at 2.79 Å [cuboctahedron]", "V2": "4 Rh at 2.52 Å, 4 Ru (2 at 2.52 and 2 at 2.68 Å) and 4 V (2 at 2.81 and 2 at 3.23 Å)", "V3": "4 V (2 at 2.55 and 2 at 2.81 Å), 4 Rh (2 at 2.56 and 2 at 2.65 Å) and 4 Ru at 2.77 Å [cuboctahedron]", "V4": "4 Ru at 2.54 Å, 4 Rh (2 at 2.55 and 2 at 2.66 Å) and 4 V (2 at 2.79 and 2 at 3.23 Å)", "Ru": "8 V at 2.52 to 2.77 Å, 4 Rh (2 at 2.82 and 2 at 2.87 Å) and 1 Ru at 2.99 Å", "Rh": "8 V at 2.52 to 2.79 Å, 4 Ru (2 at 2.82 and 2 at 2.87 Å) and 1 Rh at 2.92 Å"}, "lowest_mixture_of_other_formulas": [{"formula": "V5Ru3", "space_group": "Cmmm", "share_of_atoms": 0.667, "formation_energy_eV_per_atom": -0.367, "structure_is_from": "Alexandria"}, {"formula": "VRh3", "space_group": "P6_3/mmc", "share_of_atoms": 0.333, "formation_energy_eV_per_atom": -0.424, "structure_is_from": "the Materials Project"}], "energy_above_that_mixture_meV_per_atom": 22}, "notes_on_the_results": {"notes": ["The VRh₃ in the mixture lies 9 meV per atom below a measured form, which is in space group Pm-3m (COD 1523066)."]}, "run_times": {"relaxation_and_ground_state": ["The learned potential PET-OMat, first guess at the structure, which DFT may not use (8 atoms): 9 s on 4 vCPUs (AMD EPYC).", "r²SCAN single point (8 atoms, 90 k-points, spin-polarised): 1.8 min on 4 vCPUs (AMD EPYC).", "r²SCAN single point (8 atoms, 448 k-points, spin-polarised, light settings): 61 s on 16 vCPUs (AMD EPYC).", "r²SCAN relaxation, 3 runs (spin-polarised): from 31 s (8 atoms, 768 k-points, 4 steps) to 51 s (16 atoms, 192 k-points, 7 steps) on 16 vCPUs (AMD EPYC), summing to 2.0 min.", "r²SCAN single point, 8 runs (8 atoms, light settings): from 13 s (448 k-points) to 37 s (448 k-points, spin-polarised) on 4 vCPUs (AMD EPYC), summing to 3.4 min.", "r²SCAN single point, 28 runs (spin-polarised): from 23 s (16 atoms, 224 k-points, light settings) to 82 s (16 atoms, 216 k-points, light settings) on 16 vCPUs (AMD EPYC), summing to 19 min.", "r²SCAN single point with band energies (8 atoms, 768 k-points, bands at 346 k-points, spin-polarised): 40 s on 16 vCPUs (AMD EPYC).", "Together these used 6.5 vCPU-hours."]}}